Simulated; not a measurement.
{"formula": "Ca2Pt4GeSb3", "space_group": "P-4m2", "property": "relaxed structure and formation energy", "method": {"name": "r²SCAN", "program": "our DFT code", "known_error": "On compounds other than oxides and halides in our tests, it missed measured formation enthalpies by 0.06 eV per atom and volumes by 1.6% on average. Its competing phases and elements may have used any of our builds. Put on one zero, their energies agreed within 0.13 meV per atom in nine of ten, but about one magnetic run in fifty ended in another state."}, "notes": ["A learned potential took the relaxation's first steps, and DFT finished it. No distortion of lower symmetry was looked for, except any that an order of spins or orbitals brings, so the crystal may be unstable against one.", "The values with spin–orbit coupling rest on a further run, with no atom moved. All the others leave it out. In our tests on six compounds, our DFT code and VASP differed by 0.01 eV per atom on average in the coupling's effect on the formation energy.", "The hull is built from a list of measured and predicted phases of these elements, in the same method. Most of those were relaxed by a learned potential and then loosely by DFT, which in a few left the potential's cell as it was.", "In our tests the cohesive energies of 22 transition metals missed by 0.4 eV per atom on average, and a compound carries its elements' errors in proportion.", "The states at the Fermi level are averaged over about 0.1 eV.", "A label such as Pt1 counts that element's sites, in the structure's order.", "Our list of phases has no other structure of this formula, so none was compared."], "values": {"formation_energy_eV_per_atom": -0.769, "energy_above_hull_meV_per_atom": 90, "cohesive_energy_eV_per_atom": 4.61, "band_gap_eV": 0.0, "states_at_fermi_level_per_eV_per_atom": 0.49, "unenhanced_sommerfeld_coefficient_mJ_per_K2_per_mol_of_atoms": 1.17, "density_g_per_cm3": 9.94, "volume_Å3_per_atom": 21.7, "magnetic_order": "none", "formation_energy_with_spin_orbit_eV_per_atom": -0.741, "band_gap_with_spin_orbit_eV": 0.0, "states_at_fermi_level_with_spin_orbit_per_eV_per_atom": 0.49, "dimensions_of_bonding": 3, "is_polar": false, "nearest_neighbours_Å": {"Pt–Sb": 2.59, "Pt–Ge": 2.6, "Ca–Sb": 3.42}, "neighbours": {"Ca": "6 Sb (4 at 3.42 and 2 at 3.51 Å), 8 Pt (4 at 3.45 and 4 at 3.50 Å) and 2 Ge at 3.51 Å [1 more Sb at 4.00 Å]", "Pt1 and Pt2": "4 Sb at 2.67 Å, 4 Pt at 3.21 Å and 4 Ca at 3.45 Å", "Pt3": "3 Sb (1 at 2.59 and 2 at 2.60 Å), 2 Ge at 2.60 Å and 4 Ca at 3.50 Å", "Ge": "4 Pt at 2.60 Å, 4 Sb at 3.21 Å and 4 Ca at 3.51 Å", "Sb1": "4 Pt at 2.60 Å, 4 Ge at 3.21 Å and 4 Ca at 3.51 Å", "Sb2": "5 Pt (1 at 2.59 and 4 at 2.67 Å) and 4 Ca at 3.42 Å [1 more Ca at 4.00 Å]"}, "lowest_mixture_of_other_formulas": [{"formula": "CaPtSb", "space_group": "Pnma", "share_of_atoms": 0.42, "formation_energy_eV_per_atom": -1.086, "structure_is_from": "the Materials Project"}, {"formula": "PtSb2", "space_group": "Pa-3", "share_of_atoms": 0.24, "formation_energy_eV_per_atom": -0.53, "structure_is_from": "the Materials Project"}, {"formula": "CaPt3Ge2", "space_group": "C2/m", "share_of_atoms": 0.24, "formation_energy_eV_per_atom": -0.8, "structure_is_from": "Alexandria"}, {"formula": "CaPt3Ge", "space_group": "P4mm", "share_of_atoms": 0.1, "formation_energy_eV_per_atom": -0.838, "structure_is_from": "our own calculations"}], "energy_above_that_mixture_meV_per_atom": 90}, "structure": {"cell": {"a": 4.535, "c": 10.55}, "sites": [["Ca", "2g", 0, 0.5, 0.2462], ["Pt", "1a", 0, 0, 0], ["Pt", "1b", 0.5, 0.5, 0], ["Pt", "2g", 0, 0.5, 0.6214], ["Ge", "1c", 0.5, 0.5, 0.5], ["Sb", "1d", 0, 0, 0.5], ["Sb", "2g", 0, 0.5, 0.8669]], "relaxed_in": "r²SCAN", "before_relaxation": {"source": "a calculated one from the Alexandria database", "space_group": "P-4m2", "cell": {"a": 4.572, "c": 10.639}, "sites": [["Ca", "2g", 0, 0.5, 0.2426], ["Pt", "1a", 0, 0, 0], ["Pt", "1b", 0.5, 0.5, 0], ["Pt", "2g", 0, 0.5, 0.6229], ["Ge", "1c", 0.5, 0.5, 0.5], ["Sb", "1d", 0, 0, 0.5], ["Sb", "2g", 0, 0.5, 0.8671]]}}, "notes_on_the_results": {"notes": ["The formation energy is relative to fcc Ca, fcc Pt, diamond Ge and rhombohedral Sb.", "No lower state came from starting with parallel or opposed spins."]}, "run_times": {"relaxation_and_ground_state": ["The learned potential PET-MAD, first guess at the structure, which DFT may not use (10 atoms): 15 s on 4 vCPUs (AMD EPYC).", "Our DFT code, r²SCAN single point, 8 runs: from 10 s (10 atoms, 144 k-points, light settings) to 46 s (20 atoms, 72 k-points, spin-polarised, light settings) on 4 vCPUs, summing to 3.4 min.", "Our DFT code, r²SCAN single point, 2 runs (20 atoms, 72 k-points, spin-polarised, light settings): 22 to 28 s each on 16 vCPUs (AMD EPYC).", "Our DFT code, r²SCAN relaxation, 2 runs (10 atoms, 5 steps): 14 s (192 k-points) and 33 s (384 k-points) on 16 vCPUs.", "Our DFT code, r²SCAN single point with band energies (10 atoms, 196 k-points, bands at 121 k-points): 34 s on 16 vCPUs (Intel Xeon).", "Our DFT code, r²SCAN single point with density of states (10 atoms, 147 k-points, 1,176-point k-mesh for the density of states): 17 s on 16 vCPUs (AMD EPYC).", "Our DFT code, r²SCAN+SOC single point with density of states (10 atoms, 147 k-points, 1,176-point k-mesh for the density of states): 49 s on 16 vCPUs (AMD EPYC).", "Together these used 67 vCPU-minutes."]}}